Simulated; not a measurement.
{"formula": "HgCdTe2", "space_group": "P-4m2", "property": "point defect", "of": {"defect": "Hg on Cd's site"}, "method": {"name": "r²SCAN+rVV10 supercell at one k-point, searched from several starting structures in PBEsol, corrected for its size, and set against HSE06's band edges", "program": "VASP 6.6.1, with our DFT code for the band edges and the permittivity, and pydefect 0.10.1 for the correction", "known_error": "This sort of defect wasn't checked systematically, but donors' levels deeper than 0.1 eV were 0.4 eV from measured ones on average, and anion vacancies' 0.6 eV; formation energies were 0.5 eV off for Schottky and Frenkel pairs, nearly all in halides, and a like calculation of neutral oxygen vacancies was 0.8 eV off."}, "notes": ["An electron that might trap itself beside it wasn't sought. Only the nearest neighbours are listed, so longer bonds may be left out.", "The remaining notes are on the crystal's structure and ground state.", "The ground state's two gaps alone don't show whether spin–orbit coupling has inverted the bands.", "With spin–orbit coupling a gap in r²SCAN+rVV10 is usually too narrow, unless the bands are inverted, so it needn't be nearer the real one than the gap without."], "caution": "Some of these results are doubtful; see the notes after them.", "values": {"host_band_gap_eV": 0.72, "stable_charges": [0], "transition_levels": [], "formation_energy_with_fermi_level_at_valence_band_top_eV": {"+2": 0.67, "0": -0.01}, "formation_energy_with_fermi_level_in_mid_gap_eV": -0.01, "growth_for_these_energies": {"favours_the_defect": "most", "chemical_potentials_from_elements_at_0_K_eV": {"Hg": 0.0, "Cd": -0.71}, "in_equilibrium_with": ["the phases into which the crystal would decompose, in its place", "solid HgTe from the Materials Project"]}}, "structure": {"cell": {"a": 4.615, "c": 6.511}, "sites": [["Hg", "1a", 0, 0, 0], ["Cd", "1c", 0.5, 0.5, 0.5], ["Te", "2g", 0, 0.5, 0.2511]], "relaxed_in": "r²SCAN+rVV10", "starting_structure": "an ordered model of a disordered alloy, made by putting other elements into a structure from the Materials Project or the Crystallography Open Database and relaxing it with the learned potential PET-OMat"}, "ground_state": {"method": "r²SCAN+rVV10", "program": "our DFT code", "energy_above_hull_meV_per_atom": 5, "magnetic_order": "none"}, "notes_on_the_results": {"notes": ["Charges from +2 to −2 were calculated, in a supercell of 48 atoms whose images lie 12.2 Å apart. There, at one mean-value k-point, away from Γ, VASP relaxed 14 defect structures with PBEsol, and then, with r²SCAN+rVV10, the best at each charge that the defect held. A relaxation stops, often at its first step in the second functional, once it is predicted to gain under 4 meV more in the first or 8 meV in the second, and that gain is counted. One that runs out of steps may have up to 50 meV left. The size correction (after Kumagai and Oba) uses a static permittivity of 15.3 to 17.5 by axis. Across a direct gap of only 0.34 eV that permittivity may be too large, and so the correction too small.", "Aligned by the mean electrostatic potential, HSE06's valence-band top lies 0.21 eV below r²SCAN+rVV10's, and its conduction-band bottom 0.22 eV above r²SCAN+rVV10's, whose gap is 0.29 eV with the supercell's settings. These values leave out spin–orbit coupling, which narrows the ground state's gap by 0.24 eV. Unless it is said below, a deep level stays put while those edges move, so its depth changes by that edge's shift.", "The defect is neutral at every Fermi level, with no level in the gap. No positive state was found to be stable in the gap (though the crossing (+2/0) lies only 0.34 eV inside the valence band).", "At a charge of 0, it has 4 Te at 2.82 Å, where Cd had 4 Te at 2.82 Å.", "At a charge of +2 it or the atoms near it can rearrange, but the best such structure that was found misses being stable by 0.68 eV where it comes nearest: it has 3 Te at 2.67 to 3.18 Å, where Cd had 4 Te at 2.82 Å, and lies 1.3 Å off the site, and 2 Te atoms have moved 0.9 Å towards the defect's site.", "These energies put the crystal 5 meV per atom above its competing phases of other formulas, which is within the functional's error, so it is taken as level with them, which narrows the chemical potentials' range or fixes them.", "When neutral it costs about nothing, so it mixes freely with the host.", "Another form of this crystal is 1 meV per atom lower, so this one may be unstable to a distortion that this supercell can't hold.", "The remaining notes are on the crystal's structure and ground state.", "In r²SCAN+rVV10, a gap as narrow as this crystal's is often half the real one, or less."]}, "run_times": {"this_property": ["Our DFT code, r²SCAN single point, 2 runs (4 atoms): 6 s (64 k-points) and 9 s (256 k-points) on 4 vCPUs (AMD EPYC).", "Our DFT code, r²SCAN single point with band energies, 4 runs (4 atoms): from 7 s (150 k-points, bands at 3 k-points) to 12 s (150 k-points, bands at 90 k-points) on 4 vCPUs (AMD EPYC), summing to 34 s.", "Our DFT code, HSE06 single point (4 atoms, 108 k-points): 16 s on 16 vCPUs (AMD EPYC).", "Our DFT code, r²SCAN DFPT Γ-point phonons, permittivity and Born charges with their ground state (4 atoms, 256 k-points, 1,372-point k-mesh for the density and further k-points of its own for the field's response): 25 s on 16 vCPUs (AMD EPYC).", "pydefect, finite-size charge corrections, 13 runs: 2 to 3 s each on 4 vCPUs (AMD EPYC), summing to 27 s.", "Its runs, timed or not, include those on the perfect crystal, and any on an element, but not those behind its hull of competing phases."]}}